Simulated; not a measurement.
{"formula": "GaSb", "space_group": "F-43m", "property": "a dopant's or impurity's charge states, levels and formation energy", "of": {"defect": "In on Ga's site"}, "series": ["Guests on Ga's site in GaSb (F-43m)", "In on Ga's site in different crystals"], "results": {"r²SCAN+rVV10": {"method": {"name": "r²SCAN+rVV10 supercell at one k-point, searched from several starting structures in PBEsol, corrected for its size, and set against HSE06's band edges, with the energies of the states that are stable or nearly so from a larger supercell of 128 atoms at four k-points", "program": "VASP 6.6.1 for the supercells and the alignment of the band edges, and our DFT code for the host's permittivities, gap in HSE06 and competing phases, with our own scripts for the search, the relaxations and the size correction", "known_error": "As it's run here, against 16 measured levels of s and p elements on a site (12 in Si or Ge), this method was 0.09 eV off on average, or 7% of the gap (34% at worst), where guessing mid-gap is 31% off. That passed our mark. It gave no value for 2 more. The tests of the method as it's run here weren't blind: the calculation, and our rules for which values count, were refined after results on those cases had been seen, though nothing was fitted to them. Formation energies were checked only for 8 interstitial 3d metals in Si, and were 0.43 eV (16%) from measured ones on average, and mostly too low.", "formation_energies": "They are VASP's, all shifted by under 0.01 eV, which is our DFT code's difference from it on single points at a charge of 0, each with its own elements. That is because VASP's PAW files here are lighter."}, "values": {"host_band_gap_in_HSE06_eV": 0.88, "stable_charges": [0], "transition_levels": [], "formation_energy_with_fermi_level_at_valence_band_top_eV": {"0": 0.14}, "formation_energy_with_fermi_level_in_mid_gap_eV": 0.14, "growth_for_these_energies": {"favours_the_defect": "most", "chemical_potentials_from_elements_at_0_K_eV": {"In": -0.41, "Ga": -0.42}, "in_equilibrium_with": ["solid InSb from the Materials Project"]}}, "bader_charges": {"method": "Bader's partition of r²SCAN+rVV10's density in our DFT code, on VASP's structures and spins, in units of e. They are usually much smaller than formal charges.", "by_the_cell's_charge": {"0": {"guest": 0.48, "atom_that_it_replaces": 0.37, "nearest_neighbours": [{"element": "Sb", "count": 4, "mean_charge": -0.42, "in_the_perfect_crystal": -0.37}]}}}, "second_code": {"method": "Our DFT code repeated the stable states in r²SCAN+rVV10 as single points on VASP's structures and spins, with its own PAW files and its own energies of the elements. It then searched each for a lower electronic state, with the spin free and the atoms held. The structures, the band edges, any change in a larger supercell and any hydrogen-like estimate are taken from the first calculation, so those aren't checked.", "formation_energy_from_the_elements_in_mid_gap": {"VASP_eV": 0.15, "dft_eV": 0.15, "difference_as_percent": 0.7}, "search_by_charge": {"0": "It found no state more than 0.05 eV lower."}}}, "HSE06": {"method": {"name": "HSE06 supercell at one k-point, with the atoms relaxed from where r²SCAN+rVV10 left them after a search in PBEsol, and corrected for its size, with r²SCAN+rVV10's changes of energy in a larger supercell of 128 atoms at four k-points", "program": "Our DFT code, after the semilocal runs in VASP 6.6.1, with our own scripts for the search, the relaxations and the size correction", "known_error": "As it's run here, against 18 measured levels of s and p elements on a site (13 in Si or Ge), this method was 0.08 eV off on average, or 9% of the gap (36% at worst), and mostly too high, where guessing mid-gap is 32% off. That passed our mark. The tests of the method as it's run here weren't blind: the calculation, and our rules for which values count, were refined after results on those cases had been seen, though nothing was fitted to them."}, "values": {"host_band_gap_eV": 0.88, "stable_charges": [0], "transition_levels": []}}, "DD-RSH-CAM": {"method": {"name": "DD-RSH-CAM supercell at one k-point, with the atoms relaxed from where r²SCAN+rVV10 left them after a search in PBEsol, and corrected for its size, with r²SCAN+rVV10's changes of energy in a larger supercell of 128 atoms at four k-points", "program": "Our DFT code, after the semilocal runs in VASP 6.6.1, with our own scripts for the search, the relaxations and the size correction", "known_error": "As it's run here, against 16 measured levels of s and p elements on a site (13 in Si or Ge), this method was 0.10 eV off on average, or 10% of the gap (42% at worst), and mostly too high, where guessing mid-gap is 31% off. That passed our mark. It gave no value for 2 more. The tests of the method as it's run here weren't blind: the calculation, and our rules for which values count, were refined after results on those cases had been seen, though nothing was fitted to them."}, "values": {"host_band_gap_eV": 1.01, "stable_charges": [0], "transition_levels": []}}}, "agreement": "The functionals r²SCAN+rVV10, HSE06 and DD-RSH-CAM agree that this defect stays neutral, with no donor or acceptor level. These results aren't independent: the hybrids start from r²SCAN+rVV10's structures and spins, or from each other's, and try no other charge, and r²SCAN+rVV10 takes HSE06's band edges.", "formation_energy_from_the_elements_in_mid_gap": {"about": "The guest comes from its element at 0 K, and any atom that it replaces returns to its own, so no compound limits their chemical potentials. The Fermi level is in the middle of HSE06's gap, and each method has its own lowest charge there. The elements have r²SCAN's structures and magnetic orders in each method, but for weak moments and moves worth under 0.05 eV, and any change that r²SCAN found in a larger supercell is added in each. Unless it's noted otherwise, the r²SCAN and rev-vdW-DF2 values are VASP's, shifted by our DFT code's difference from it on single points in r²SCAN. The HSE06 value comes from the same code and supercells as its levels, with no dispersion forces. The rev-vdW-DF2 value comes from single points in VASP on r²SCAN's structures and spins, at each charge within 0.5 eV of the lowest in r²SCAN. HSE06's and rev-vdW-DF2's formation energies haven't been checked against measurements.", "r²SCAN+rVV10": {"program": "VASP, shifted towards our DFT code", "charge": 0, "energy_eV": 0.15}, "HSE06": {"program": "our DFT code", "charge": 0, "energy_eV": 0.26, "by_charge_with_fermi_level_at_valence_band_top_eV": {"0": 0.26}}, "rev-vdW-DF2": {"program": "VASP, shifted towards our DFT code", "charge": 0, "energy_eV": 0.36}, "agreement": {"on_the_sign": "they agree", "spread_eV": 0.21, "spread_as_percent_of_the_mean_size": 82}}, "explaining_quantities": {"about": "These are for the first supercell, and the charges that came out stable, except those whose energy is only an estimate. Each functional relaxes from the last one's structure, and stops once it's predicted to gain under 8 meV more (16 in r²SCAN, after its first step), so distances may be a few hundredths of an Å off its own minimum, or still the last one's. One k-point can split bonds that should be equal, by as much as 6% for a soft centre in a narrow gap, and so a splitting of that size doesn't show a real distortion. A guest's move off its site may be false too. Orbitals are Kohn–Sham ones at the supercell's one k-point, which misses the band edges, and count from that functional's own valence-band top with no correction for the cell's charge, so they aren't transition levels. The nearest atoms needn't all be bonded.", "host_band_edges_on_r²SCAN+rVV10's_structure_with_the_mean_potentials_aligned": {"r²SCAN+rVV10": {"valence_band_top_eV": 0.0, "conduction_band_bottom_eV": 0.5}, "HSE06": {"valence_band_top_eV": -0.2, "conduction_band_bottom_eV": 0.67}}, "host_static_permittivity_in_r²SCAN_principal_values": [16.3, 16.3, 16.3], "r²SCAN+rVV10": {"moments_and_shares": "within VASP's atomic spheres", "nearest_atoms_of_the_replaced_atom_Å": {"Sb": [2.64, 2.64, 2.64, 2.64]}, "by_charge": {"0": {"no_atom_moved_in_this_functional": true, "nearest_atoms_Å": {"Sb": [2.76, 2.76, 2.77, 2.77]}, "guest_off_its_site_Å": 0.03, "largest_move_of_a_host_atom_Å": 0.14, "the_cell's_moment_μB": 0, "highest_filled_orbital": {"eV": -0.12, "percent_on_the_guest": 2}, "lowest_empty_orbital": {"eV": 1.21, "percent_on_the_guest": 1}}}}, "HSE06": {"moments_and_shares": "Hirshfeld's and Voronoi's, in our DFT code", "nearest_atoms_of_the_replaced_atom_Å": {"Sb": [2.64, 2.64, 2.64, 2.64]}, "by_charge": {"0": {"no_atom_moved_in_this_functional": true, "nearest_atoms_Å": {"Sb": [2.76, 2.76, 2.77, 2.77]}, "guest_off_its_site_Å": 0.03, "largest_move_of_a_host_atom_Å": 0.14, "the_cell's_moment_μB": 0, "highest_filled_orbital": {"eV": -0.18, "percent_on_the_guest": 2}, "lowest_empty_orbital": {"eV": 1.62, "percent_on_the_guest": 1}}}}, "DD-RSH-CAM": {"moments_and_shares": "Hirshfeld's and Voronoi's, in our DFT code", "nearest_atoms_of_the_replaced_atom_Å": {"Sb": [2.64, 2.64, 2.64, 2.64]}, "by_charge": {"0": {"no_atom_moved_in_this_functional": true, "nearest_atoms_Å": {"Sb": [2.76, 2.76, 2.77, 2.77]}, "guest_off_its_site_Å": 0.03, "largest_move_of_a_host_atom_Å": 0.14, "the_cell's_moment_μB": 0, "highest_filled_orbital": {"eV": -0.16, "percent_on_the_guest": 2}, "lowest_empty_orbital": {"eV": 1.62, "percent_on_the_guest": 1}}}}}, "structure": {"host": {"relaxed_in": "r²SCAN+rVV10", "relaxed_by": "our DFT code", "cell": {"a": 6.105}, "sites": [["Ga", "4a", 0, 0, 0], ["Sb", "4c", 0.25, 0.25, 0.25]], "starting_structure": "a calculated one from the Materials Project"}, "defect_in_r²SCAN+rVV10": {"supercell_vectors_Å": [[9.157, 0.0, -9.157], [0.0, 9.157, -9.157], [9.157, 9.157, 0.0]], "the_16_nearest_atoms_from_the_guest_by_charge_Å": {"0": [["Sb", 1.61, 1.57, 1.61], ["Sb", -1.61, 1.57, -1.61], ["Sb", -1.59, -1.62, 1.59], ["Sb", 1.58, -1.62, -1.59], ["Ga", 0.0, 3.04, 3.07], ["Ga", 3.07, 3.04, 0.0], ["Ga", 0.0, 3.04, -3.07], ["Ga", -3.07, 3.04, 0.0], ["Ga", -3.07, -0.03, 3.06], ["Ga", 3.07, -0.03, -3.07], ["Ga", 3.07, -0.04, 3.07], ["Ga", -3.07, -0.04, -3.07], ["Ga", 0.01, -3.09, 3.06], ["Ga", 3.07, -3.09, 0.0], ["Ga", -3.06, -3.09, -0.01], ["Ga", 0.0, -3.1, -3.07]]}}}, "notes": {"on all the methods": ["Charges from +2 to −2 were calculated, in a supercell of 54 atoms whose images lie 12.9 Å apart. There, at one mean-value k-point, away from Γ, VASP relaxed 19 defect structures with PBEsol, and then, with r²SCAN+rVV10, the best at each charge that the defect held. A relaxation stops, often at its first step in the second functional, once it is predicted to gain under 4 meV more in the first or 8 meV in the second (16 after its first step), and that gain is counted. One that runs out of steps may have up to 50 meV left. The size correction (after Kumagai and Oba) uses a static permittivity of 16.3. Across a direct gap of only 0.53 eV that permittivity may be too large, and so the correction too small. Of the structures in PBEsol, 4 began from random distortions, at a charge of 0. Where PBEsol left other forms near the best there, the lowest few were relaxed in r²SCAN+rVV10 too. That stage found no clearly lower state that is counted.", "At a charge of 0, it has 4 Sb at 2.76 Å, where Ga had 4 Sb at 2.64 Å.", "An electron that might trap itself beside it wasn't sought.", "Only the nearest neighbours are listed, so longer bonds may be left out.", "Every value leaves out spin–orbit coupling, which in r²SCAN+rVV10 narrows the host's gap by 0.22 eV (42%).", "The host was relaxed with its symmetry kept. On a coarser k-mesh that both codes took, VASP's gap with the supercell's PAW files differs from our DFT code's in HSE06 by +0.007 eV (+0.8%), and in DD-RSH-CAM by +0.060 eV (+5.9%). The conduction-band bottom is set by our DFT code's gap, so depths below it from VASP's cells would change by as much against VASP's own.", "DD-RSH-CAM's share of exact exchange comes from the electronic permittivity in r²SCAN, and wasn't made self-consistent. Fitted to the screening in the random-phase approximation on r²SCAN's bands, its inverse range is 1.16 Å⁻¹.", "The search can still miss a lower structure. In 91 settled defects of a random sample, twelve further random starting structures at each charge that they held lowered the least energy at some Fermi level by over 0.1 eV in 11, in r²SCAN's first supercell. The median of those falls was 0.4 eV (17% of the gap), and the largest 1.9 eV. Counting unstable charges too, 27 of 424 states fell by over 0.1 eV. This record's values include no such further random structures.", "To scale any error here, 0.1 eV is 11% of this crystal's gap in HSE06. The tests and other runs of ours that the methods' notes cite mostly used earlier builds of the programs."], "on r²SCAN+rVV10": ["Aligned by the mean electrostatic potential, HSE06's valence-band top lies 0.20 eV below r²SCAN+rVV10's, and its conduction-band bottom 0.18 eV above r²SCAN+rVV10's, whose gap is 0.50 eV with the supercell's settings. Unless it is said below, a deep level stays put while those edges move, so its depth changes by that edge's shift.", "With r²SCAN+rVV10, VASP also relaxed the states that are stable or nearly so in a larger supercell, of 128 atoms whose images lie 17.3 Å apart, and corrected them likewise. That changed their energies by −0.02 eV at 0. In that cell they and the perfect crystal were last relaxed with four k-points in place of one, which by itself changed their energies by up to 0.01 eV. The results include those changes, while the structures are the first cell's. Any other charge takes the change of the nearest one that was repeated. Counting from the valence-band top, the first cell alone gave no level in the gap.", "The defect is neutral at every Fermi level, with no level in the gap.", "The chemical potentials rest on energies at 0 K in r²SCAN+rVV10, by our DFT code, of the elements, the host and any competing phases, each relaxed within its symmetry and searched for lower magnetic states in small cells. Those phases were picked from lists of known and predicted crystals by earlier calculations and learned potentials' estimates, so one may have been missed. Unmeasured cells that seem to be only the host with a little of the guest weren't counted.", "The formation energy depends only on the difference between the two chemical potentials, and other pairs may give the same."], "on HSE06": ["Our DFT code then relaxed the perfect cell and one of the defect's structures in HSE06, on the same lattice but without dispersion forces. The perfect cell's atoms hardly moved. The valence-band top is the perfect cell's highest level, moved by HSE06's step from its k-point to the true top, and the gap of 0.9 eV is HSE06's by our DFT code.", "At each structure's end our DFT code searched for a lower electronic state, with the net spin free. The atoms were held in that search, so it can miss a state that is lower only once they have moved. For the states that count it found none more than 0.03 eV lower.", "With r²SCAN+rVV10, VASP also relaxed the states that are stable or nearly so in a larger supercell, of 128 atoms whose images lie 17.3 Å apart, and corrected them likewise. That changed their energies by −0.02 eV at 0. In that cell they and the perfect crystal were last relaxed with four k-points in place of one, which by itself changed their energies by up to 0.01 eV. HSE06 wasn't run in that cell, and its energies at those charges are given the same changes. Any other charge takes the change of the nearest one that was repeated.", "The defect is neutral at every Fermi level, with no level found in the gap. No positive state was found to be stable in the gap. No negative state was found to be stable in the gap.", "Counting from the valence-band top, the study from r²SCAN+rVV10's energies, in the same gap, has no level in the gap.", "The defect's own relaxation in HSE06 gained 0.00 eV at 0."], "on DD-RSH-CAM": ["Our DFT code then relaxed the perfect cell and one of the defect's structures in DD-RSH-CAM, on the same lattice but without dispersion forces. The perfect cell's atoms hardly moved. The valence-band top is the perfect cell's highest level, moved by DD-RSH-CAM's step from its k-point to the true top, and the gap of 1.0 eV is DD-RSH-CAM's by our DFT code. DD-RSH-CAM's share of exact exchange falls from 100% at short range to 7% at long range, which is the inverse of the crystal's electronic permittivity, and is half way between at 0.4 Å.", "At each structure's end our DFT code searched for a lower electronic state, with the net spin free. The atoms were held in that search, so it can miss a state that is lower only once they have moved. For the states that count it found none more than 0.03 eV lower.", "With r²SCAN+rVV10, VASP also relaxed the states that are stable or nearly so in a larger supercell, of 128 atoms whose images lie 17.3 Å apart, and corrected them likewise. That changed their energies by −0.02 eV at 0. In that cell they and the perfect crystal were last relaxed with four k-points in place of one, which by itself changed their energies by up to 0.01 eV. DD-RSH-CAM wasn't run in that cell, and its energies at those charges are given the same changes. Any other charge takes the change of the nearest one that was repeated.", "The defect is neutral at every Fermi level, with no level found in the gap. No positive state was found to be stable in the gap. No negative state was found to be stable in the gap.", "Counting from the valence-band top, the study from r²SCAN+rVV10's energies, in HSE06's gap of 0.9 eV, has no level in the gap.", "The defect's own relaxation in DD-RSH-CAM gained 0.00 eV at 0."]}, "run_times": ["HSE06 single point, with a search for lower states, in our DFT code (54 atoms): 175 s on 8 vCPUs (AMD EPYC).", "HSE06 relaxation, with a search for lower states, in our DFT code, 2 runs (54 atoms): 77 to 168 s each on 8 vCPUs (AMD EPYC).", "HSE06 band edges of the host in our DFT code (2 atoms): 7 s on 16 vCPUs (AMD EPYC).", "DD-RSH-CAM single point, with a search for lower states, in our DFT code (54 atoms): 216 s on 8 vCPUs (AMD EPYC).", "DD-RSH-CAM relaxation, with a search for lower states, in our DFT code, 2 runs (54 atoms): 134 to 508 s each on 8 vCPUs (AMD EPYC, Intel Xeon).", "DD-RSH-CAM band edges of the host in our DFT code (2 atoms): 6 s on 16 vCPUs (AMD EPYC).", "HSE06 single point of a reference in our DFT code, 2 runs (1 to 4 atoms): 15 to 23 s each on 8 vCPUs (AMD EPYC).", "r²SCAN+rVV10 single point, with a search for lower states, in our DFT code, 2 runs (54 atoms): 44 to 53 s each on 8 vCPUs (AMD EPYC).", "r²SCAN+rVV10 single point of a reference in our DFT code, 2 runs (1 to 4 atoms): 3 to 6 s each on 8 vCPUs (AMD EPYC)."]}